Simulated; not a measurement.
{"formula": "Na4AgAuAs2", "space_group": "C2/m", "property": "effective masses", "method": {"name": "r²SCAN without spin–orbit coupling or phonons, as the bare bands' conductivity masses, averaged over each edge's carriers at 300 K", "program": "The DFT code and BoltzTraP2 26.3.1", "known_error": "In our tests against HSE06 with spin–orbit coupling, r²SCAN's mean masses were 8% off for the electrons of 12 semiconductors and 13% off for the holes of nine, which were mostly too light."}, "notes": ["A carrier's mass is the harmonic mean over directions.", "The distance to the next band is the least at one k-point, among the states within 0.1 eV of the edge.", "Spin–orbit coupling on its heavy atoms can change the masses markedly.", "Coordinates of k are in the reciprocal axes of the conventional cell.", "The remaining notes are on the crystal's structure and ground state.", "With spin–orbit coupling a gap in r²SCAN is usually too narrow, so it needn't be nearer the real one than the gap without."], "structure": {"cell": {"a": 7.264, "b": 8.777, "c": 5.657, "beta": 91.06}, "sites": [["Na", "8j", 0.1487, 0.3221, 0.7447], ["Ag", "2a", 0, 0, 0], ["Au", "2c", 0, 0, 0.5], ["As", "4i", 0.2883, 0, 0.7518]], "relaxed_in": "r²SCAN", "starting_structure": "a calculated one from the Open Quantum Materials Database"}, "values": {"electron_mass_mₑ": 0.25, "electron_masses_by_direction_mₑ": {"at 2° from the normal to the ab plane": 0.11, "along b": 0.55, "at 2° from a": 0.97}, "electron_density_of_states_mass_mₑ": 0.55, "effective_density_of_conduction_states_at_300_K_per_cm3": 1e+19, "conduction_bottom_at": "Γ", "distance_to_the_next_conduction_band_eV": 0.19, "hole_mass_mₑ": 0.43, "hole_masses_by_direction_mₑ": {"along c": 0.18, "along a": 1.1, "along b": 3.0}, "hole_density_of_states_mass_mₑ": 2.2, "effective_density_of_valence_states_at_300_K_per_cm3": 8.3e+19, "valence_top_at": "zone-boundary point k = (0, 1, 0)", "distance_to_the_next_valence_band_eV": 0.08}, "ground_state": {"method": "r²SCAN", "program": "dft", "energy_above_hull_meV_per_atom": 0, "magnetic_order": "none"}, "notes_on_the_results": {"notes": ["The remaining notes are on the crystal's structure and ground state.", "At its size, the gap in r²SCAN is typically 20 to 40% too narrow, by our tests, and can be under half the real one."]}, "run_times": {"this_property": ["r²SCAN single point with band energies (8 atoms, 144 k-points, bands at 89 k-points): 19 s on 4 vCPUs (Intel Xeon).", "r²SCAN single point with band energies, 4 runs (8 atoms, 144 k-points): from 9 s to 13 s (both of those: bands at 320 k-points) on 16 vCPUs, summing to 46 s.", "BoltzTraP2, band interpolation and Boltzmann transport (8 atoms, 4 bands, 610 irreducible k-points): 8 s on 4 vCPUs (AMD EPYC).", "Together these used 14 vCPU-minutes."]}}